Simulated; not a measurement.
{"material": "amorphous SiO₂/largely crystalline HfO₂ with an oxide layer of 50% Ce and 50% Ga", "family": "dipole layers between amorphous silica and largely crystalline hafnia", "design": {"dopant": "Ce", "codopant": "Ga", "share": 50}, "added_cations_1e14_per_cm2": {"Ce": 3.63, "Ga": 3.63}, "method": "Learned potentials made this structure. NEP89 quenched the two films, and PET-MAD relaxed them, and then, with every mass set to 25 u, melted the middle of the stack at 5000 K, held it at 3200 K for 4.5 ps, cooled it to 1400 K in 9 ps and then to 100 K, and relaxed it. r²SCAN at 500 eV (PAW, Γ point, dipole correction) then relaxed it for up to 12 steps, towards 0.12 eV/Å. Atoms tagged 0 stayed where the potentials put them, and those tagged 2 moved as one body. The undoped stacks' and crystalline oxides' values were calculated beforehand in the DFT code, with the same PAW files. A threshold shift is the vacuum step of a blank, which is the same stack with a layer of HfO₂, less this stack's.", "check_against_measurements": "This method missed its check: for six elements, differences between mean shifts were 0.32 V off, where 0.25 was allowed and predicting no change gives 0.44. That supports a large change's direction, and not its size. The other quantities are unchecked. No measured shift was compared for Ce. No measured shift was compared for Ga.", "limits": "There is no silicon channel, gate metal or fixed charge, and the layer was put at the interface by hand. The potentials have no explicit long-range electrostatics. PET-MAD's energies favour large dipoles more than r²SCAN's do, so it probably exaggerates differences between layers. The slab's free faces can set its gap. The melt's height is fixed by an assumed volume for each oxide, which the added thickness mostly repeats.", "note": "This is one small glass. Its step scatters from glass to glass by 0.6 to 1.2 V, depending on the layer, so only the mean of many is a prediction. A state's shares are as the DFT code divides it among the atoms, and another division would give other shares.", "zero_of_the_shifts": "The blank only adds HfO₂ to HfO₂, which should shift nothing, yet its vacuum step lies 0.26 ± 0.05 V from that of the stack with no layer, for an unknown cause. So the zero of these shifts is unsure by about that much, and those from the blank were mostly more negative than the measured ones. This layer's mean shift is negative from the blank and positive from the stack with no layer, so the calculation doesn't show which way it moves a threshold.", "threshold_shift_of_all_cells_V": {"mean": -0.253, "standard_error": 0.059, "cells": 126, "mean_from_the_stack_with_no_layer": 0.024}, "r2SCAN": {"vacuum_step_hafnia_less_silica_eV": -0.708, "slab_gap_eV": 1.439, "highest_filled_state_shares": {"Si": 0.0, "O": 0.95, "Hf": 0.05, "Ce": 0.0, "Ga": 0.0}, "lowest_empty_state_shares": {"Si": 0.0, "O": 0.03, "Hf": 0.0, "Ce": 0.96, "Ga": 0.0}, "threshold_shift_V": -0.836, "largest_force_left_eV_per_angstrom": 0.068, "dopants": {"Ce": {"effective_coordination_number": 4.5, "oxygen_bond_angstrom": 2.197, "share_of_its_oxygens_on_Si": 0.18, "share_of_its_oxygens_on_Hf": 0.65}, "Ga": {"effective_coordination_number": 4.2, "oxygen_bond_angstrom": 1.873, "share_of_its_oxygens_on_Si": 0.24, "share_of_its_oxygens_on_Hf": 0.65}}, "Si_O_Si_bridges": 45, "oxygens_on_one_Si": 6, "O_O_bonds": 0}, "structure_from_the_learned_potentials": {"cell_angstrom": [10.5, 10.5, 29.0], "elements": "Si O Si Si Si O O O O Si O O Si O O O O O Si O O Si O O Si Si O Si O Si O O O O Si O O Si O Si O O O Si Si O Si Si Si O Si O O O Si O O O O O O O O Si O O O O O Si O O Hf O Hf O O O O O O Hf O O O Hf Hf O Hf O O Hf Hf Hf O O Hf O Hf O O Hf Hf Hf O Hf O O O Hf O O Hf Hf Hf O O O O O O Hf O O Hf O O O O O O O O O O Hf O O Hf Hf O O O O O Ce Ce O O Ga O Ga O Ce O O O O O Ga Ga O O Ce O O", "tags": "0000100111000100000111001101100111011011100001101100001110011011110010002212121222122121222221112111211221222211221221211221112222211111121111111111111111111111111111", "positions_angstrom": [[8.664, 9.329, 6.224], [10.185, 8.838, 6.163], [7.684, 6.596, 6.077], [7.259, 2.282, 8.503], [8.858, 8.492, 11.196], [2.057, 10.131, 6.145], [5.978, 1.662, 7.71], [2.736, 5.76, 11.388], [3.36, 7.132, 14.581], [2.757, 2.354, 9.075], [9.453, 3.037, 5.231], [3.985, 9.291, 7.621], [4.941, 5.082, 6.251], [10.355, 0.136, 9.374], [10.035, 4.465, 7.48], [1.264, 8.725, 8.209], [8.048, 9.364, 7.744], [1.68, 3.224, 8.277], [7.469, 8.053, 8.544], [2.093, 1.784, 10.408], [3.557, 7.359, 9.497], [2.158, 10.014, 12.374], [6.226, 5.941, 5.734], [8.746, 0.332, 5.614], [5.221, 4.366, 9.19], [4.001, 6.518, 10.807], [8.416, 2.32, 7.388], [9.257, 0.802, 10.384], [4.087, 3.224, 9.396], [5.539, 1.998, 6.164], [4.389, 0.881, 5.893], [1.998, 8.649, 16.273], [0.356, 5.996, 12.361], [7.917, 1.436, 9.724], [3.386, 0.126, 6.935], [9.997, 1.994, 11.248], [0.613, 4.966, 9.937], [2.026, 5.938, 6.098], [10.17, 8.142, 10.269], [4.998, 9.219, 11.802], [6.699, 3.683, 9.123], [6.88, 1.986, 5.241], [7.811, 8.13, 5.476], [4.512, 8.522, 8.922], [0.859, 4.606, 8.394], [8.821, 10.126, 11.405], [1.105, 2.12, 11.638], [1.22, 8.806, 6.588], [1.247, 5.109, 11.441], [5.148, 5.392, 10.465], [9.922, 4.499, 5.851], [8.8, 5.603, 5.455], [1.813, 5.718, 7.699], [5.887, 7.891, 8.403], [2.911, 8.66, 14.918], [1.468, 3.619, 12.046], [6.237, 3.244, 14.192], [4.932, 5.23, 7.854], [3.539, 5.602, 5.632], [1.727, 9.457, 10.889], [1.428, 0.936, 12.686], [0.9, 5.006, 5.334], [4.971, 9.473, 10.179], [0.686, 9.233, 9.648], [7.688, 8.07, 10.139], [8.745, 7.8, 12.617], [4.967, 3.49, 5.94], [1.839, 7.519, 5.845], [1.874, 9.103, 13.694], [8.409, 1.913, 5.817], [7.998, 6.759, 7.692], [3.024, 1.074, 8.178], [6.147, 5.233, 22.244], [7.259, 3.483, 21.953], [4.632, 10.304, 19.377], [9.98, 10.481, 21.756], [8.304, 0.979, 15.02], [7.59, 1.734, 23.767], [3.549, 6.426, 17.737], [4.781, 1.73, 23.719], [9.979, 3.476, 21.751], [3.483, 10.48, 23.342], [4.716, 7.526, 11.898], [2.011, 10.48, 21.95], [7.261, 10.485, 21.954], [8.204, 1.667, 16.986], [0.896, 1.73, 22.232], [3.428, 5.314, 19.947], [0.897, 8.73, 22.235], [2.339, 8.731, 23.765], [2.338, 1.733, 23.758], [8.735, 3.48, 23.34], [0.897, 5.229, 22.233], [7.314, 5.174, 18.503], [8.306, 0.294, 18.497], [6.34, 1.518, 16.588], [6.148, 8.734, 22.242], [0.194, 9.664, 17.833], [9.933, 7.0, 19.649], [7.986, 5.071, 13.256], [4.731, 10.483, 21.759], [4.597, 6.952, 19.513], [1.97, 5.234, 18.441], [8.734, 10.483, 23.342], [7.592, 5.231, 23.769], [9.84, 3.584, 19.64], [10.033, 1.731, 23.712], [4.782, 5.232, 23.718], [2.01, 6.98, 21.951], [6.145, 1.734, 22.242], [0.203, 1.727, 19.98], [0.706, 8.747, 20.158], [3.484, 6.979, 23.343], [3.481, 3.48, 23.342], [9.918, 10.323, 19.606], [9.978, 6.979, 21.752], [4.781, 8.73, 23.715], [3.382, 8.565, 19.355], [2.338, 5.23, 23.764], [5.669, 9.773, 17.788], [5.295, 1.696, 19.912], [8.737, 6.981, 23.343], [7.591, 8.737, 23.769], [8.636, 3.48, 16.05], [4.582, 3.577, 19.588], [5.992, 5.145, 20.087], [4.73, 6.981, 21.759], [10.033, 5.228, 23.708], [4.73, 3.481, 21.76], [2.01, 3.482, 21.947], [10.033, 8.726, 23.711], [0.676, 2.083, 16.687], [8.704, 6.865, 17.929], [5.882, 8.729, 20.106], [0.087, 4.371, 17.964], [7.284, 8.684, 18.333], [2.817, 3.246, 18.593], [7.259, 6.984, 21.959], [5.223, 3.074, 15.995], [0.204, 3.836, 15.946], [2.834, 0.293, 18.358], [10.27, 3.35, 14.042], [8.661, 5.316, 19.969], [1.936, 4.913, 16.299], [3.54, 2.203, 16.054], [10.101, 7.972, 16.365], [8.329, 2.796, 13.825], [8.18, 3.156, 18.606], [6.196, 6.91, 18.221], [1.949, 8.998, 18.219], [0.72, 5.248, 20.157], [9.4, 6.246, 13.348], [9.962, 6.332, 15.123], [6.379, 9.7, 15.032], [0.902, 7.079, 18.174], [4.268, 9.548, 15.081], [4.813, 5.006, 15.386], [6.211, 9.587, 12.776], [8.662, 8.632, 19.851], [2.36, 1.813, 17.392], [3.398, 5.99, 15.966], [5.645, 3.958, 17.85], [6.448, 7.386, 14.656], [5.948, 5.809, 13.685], [8.015, 8.966, 16.402], [3.755, 10.122, 12.31]]}, "structure_after_r2SCAN": {"cell_angstrom": [10.5, 10.5, 29.0], "elements": "Si O Si Si Si O O O O Si O O Si O O O O O Si O O Si O O Si Si O Si O Si O O O O Si O O Si O Si O O O Si Si O Si Si Si O Si O O O Si O O O O O O O O Si O O O O O Si O O Hf O Hf O O O O O O Hf O O O Hf Hf O Hf O O Hf Hf Hf O O Hf O Hf O O Hf Hf Hf O Hf O O O Hf O O Hf Hf Hf O O O O O O Hf O O Hf O O O O O O O O O O Hf O O Hf Hf O O O O O Ce Ce O O Ga O Ga O Ce O O O O O Ga Ga O O Ce O O", "tags": "0000100111000100000111001101100111011011100001101100001110011011110010002212121222122121222221112111211221222211221221211221112222211111121111111111111111111111111111", "positions_angstrom": [[8.664, 9.329, 6.224], [10.185, 8.838, 6.163], [7.684, 6.596, 6.077], [7.259, 2.282, 8.503], [8.836, 8.469, 11.216], [2.057, 10.131, 6.145], [5.978, 1.662, 7.71], [2.611, 5.773, 11.362], [2.945, 6.838, 14.287], [2.75, 2.348, 9.08], [9.453, 3.037, 5.231], [3.985, 9.291, 7.621], [4.941, 5.082, 6.251], [10.255, 0.072, 9.276], [10.035, 4.465, 7.48], [1.264, 8.725, 8.209], [8.048, 9.364, 7.744], [1.68, 3.224, 8.277], [7.469, 8.053, 8.544], [2.098, 1.811, 10.429], [3.519, 7.353, 9.426], [2.044, 10.008, 12.286], [6.226, 5.941, 5.734], [8.746, 0.332, 5.614], [5.202, 4.362, 9.191], [3.871, 6.52, 10.753], [8.416, 2.32, 7.388], [9.225, 0.76, 10.326], [4.089, 3.208, 9.382], [5.539, 1.998, 6.164], [4.389, 0.881, 5.893], [1.524, 8.29, 15.97], [0.155, 5.888, 12.347], [7.855, 1.392, 9.72], [3.386, 0.126, 6.935], [9.989, 1.99, 11.074], [0.553, 4.935, 9.927], [2.026, 5.938, 6.098], [10.164, 8.121, 10.304], [4.853, 9.215, 11.77], [6.69, 3.683, 9.14], [6.88, 1.986, 5.241], [7.811, 8.13, 5.476], [4.512, 8.522, 8.922], [0.859, 4.606, 8.394], [8.827, 10.112, 11.406], [1.041, 2.118, 11.615], [1.22, 8.806, 6.588], [1.137, 5.076, 11.447], [5.042, 5.386, 10.473], [9.922, 4.499, 5.851], [8.8, 5.603, 5.455], [1.813, 5.718, 7.699], [5.887, 7.891, 8.403], [2.52, 8.357, 14.679], [1.411, 3.604, 12.078], [5.785, 2.989, 13.866], [4.932, 5.23, 7.854], [3.539, 5.602, 5.632], [1.719, 9.525, 10.761], [1.306, 0.909, 12.65], [0.9, 5.006, 5.334], [4.899, 9.493, 10.164], [0.63, 9.216, 9.609], [7.682, 8.071, 10.134], [8.666, 7.73, 12.614], [4.967, 3.49, 5.94], [1.839, 7.519, 5.845], [1.626, 8.945, 13.426], [8.409, 1.913, 5.817], [7.998, 6.759, 7.692], [3.024, 1.074, 8.178], [5.547, 4.882, 21.911], [6.659, 3.132, 21.62], [4.088, 9.976, 19.027], [9.38, 10.13, 21.423], [7.87, 0.642, 14.751], [6.989, 1.383, 23.434], [3.018, 6.091, 17.429], [4.18, 1.379, 23.386], [9.379, 3.125, 21.418], [2.883, 10.129, 23.009], [4.535, 7.543, 11.851], [1.411, 10.128, 21.617], [6.66, 10.134, 21.621], [7.778, 1.384, 16.673], [0.295, 1.379, 21.9], [2.857, 4.962, 19.626], [0.297, 8.379, 21.902], [1.739, 8.38, 23.432], [1.738, 1.382, 23.425], [8.135, 3.129, 23.007], [0.297, 4.878, 21.9], [6.751, 4.837, 18.201], [7.811, 0.01, 18.177], [5.899, 1.231, 16.237], [5.548, 8.383, 21.909], [-0.337, 9.323, 17.488], [9.388, 6.652, 19.329], [7.582, 4.899, 12.938], [4.131, 10.132, 21.426], [4.033, 6.606, 19.196], [1.442, 4.884, 18.11], [8.134, 10.132, 23.009], [6.991, 4.88, 23.436], [9.304, 3.26, 19.308], [9.433, 1.38, 23.379], [4.181, 4.881, 23.385], [1.409, 6.629, 21.618], [5.545, 1.382, 21.91], [-0.352, 1.393, 19.638], [0.154, 8.398, 19.814], [2.883, 6.628, 23.01], [2.881, 3.129, 23.009], [9.383, 9.993, 19.286], [9.378, 6.628, 21.419], [4.181, 8.379, 23.382], [2.844, 8.239, 19.019], [1.738, 4.879, 23.431], [5.2, 9.486, 17.464], [4.728, 1.354, 19.579], [8.137, 6.63, 23.01], [6.991, 8.386, 23.436], [8.139, 3.185, 15.664], [4.015, 3.229, 19.26], [5.415, 4.799, 19.755], [4.13, 6.63, 21.426], [9.433, 4.878, 23.375], [4.13, 3.13, 21.427], [1.41, 3.131, 21.614], [9.433, 8.375, 23.378], [0.157, 1.783, 16.288], [8.163, 6.531, 17.618], [5.318, 8.386, 19.764], [-0.426, 4.017, 17.621], [6.745, 8.312, 18.07], [2.285, 2.904, 18.221], [6.659, 6.633, 21.626], [4.735, 2.766, 15.662], [-0.293, 3.589, 15.59], [2.313, -0.03, 17.985], [9.801, 3.102, 13.674], [8.101, 4.971, 19.648], [1.465, 4.584, 15.953], [3.07, 1.874, 15.692], [9.586, 7.633, 16.083], [7.855, 2.515, 13.501], [7.668, 2.861, 18.226], [5.644, 6.573, 17.902], [1.421, 8.666, 17.887], [0.155, 4.904, 19.812], [9.05, 5.987, 13.133], [9.494, 5.865, 14.953], [5.972, 9.541, 14.931], [0.359, 6.741, 17.838], [3.862, 9.226, 14.917], [4.401, 4.734, 15.135], [6.092, 9.564, 12.699], [8.125, 8.303, 19.536], [1.834, 1.488, 16.997], [2.919, 5.669, 15.653], [5.107, 3.598, 17.533], [6.076, 7.169, 14.414], [5.559, 5.588, 13.481], [7.562, 8.653, 16.179], [3.643, 10.148, 12.3]]}, "run_times": ["melt and quench of 2 cells with the learned potential PET-MAD, 64 runs (166 atoms): 2,570 to 5,156 s each on 4 vCPUs (AMD EPYC, Intel Xeon).", "r²SCAN relaxation, 128 runs (166 atoms): 388 to 4,850 s each on 16 vCPUs (AMD EPYC, Intel Xeon).", "HSE06 single point, 4 runs (166 atoms): 879 to 1,239 s each on 16 vCPUs (AMD EPYC, Intel Xeon)."]}